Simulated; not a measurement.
{"formula": "LaIrCuGa5", "space_group": "Imm2", "property": "orbital make-up of the electronic states", "method": {"name": "r²SCAN, with Löwdin's projections of the states", "program": "our DFT code", "known_error": "In our tests on 61 crystals, our DFT code and VASP agreed within 0.05 eV on a centre and 1 point on a share nine times in ten, but another choice of orbitals often changes a share by 10 to 60% of itself, and typically moves a centre by 0.1 eV, or by 0.3 for an early metal's d and 0.7 for a metal's p."}, "notes": ["Our DFT code projects the states on free atoms' orbitals, made orthogonal by Löwdin's method, and our own script averages over energy, so counts and shares are approximate.", "A shell's centre is the mean energy of the middle 80% of its filled states, over all its element's atoms, and its marks are the means around their 10% and 90% points. Its count includes its share of the bonds, so a formally empty shell has one too.", "Energies are from the Fermi level, and states are counted down to −12 eV, or −17 for La 5d, Ga 4s and Ga 4p. A shell may have gaps between its marks, so its centre is a mean and needn't be a level. Weight in a distant band can pull a mark far out, and the centre too.", "Densities of states are of both spins, and are converged to about 5%, except beside narrow peaks and in dips. Those at the Fermi level are averaged over about 0.1 eV, so beside a steep edge they take in its tail.", "The rest of the states lies in shells that aren't named, such as most elements' outer s, or in no orbital, as between the atoms. Most metals' empty p shells aren't projected on, so their neighbours' counts and shares take in part of that weight.", "The d shell of La is wide enough to take in part of the neighbours' states, so its weight in the filled states and at the Fermi level can be too high.", "The f shell of La is empty in the free atom, so its count is mixed in from other states, and its weight in the filled states and at the Fermi level depends much on the projection.", "These states are calculated without spin–orbit coupling, which would split Ir 5d."], "structure": {"cell": {"a": 4.095, "b": 7.054, "c": 9.932}, "sites": [["La", "2a", 0, 0, 0], ["Ir", "2b", 0, 0.5, 0.2247], ["Cu", "2b", 0, 0.5, 0.7486], ["Ga", "2b", 0, 0.5, 0.9822], ["Ga", "4d", 0, 0.1934, 0.3475], ["Ga", "4d", 0, 0.1924, 0.6459]], "relaxed_in": "r²SCAN", "starting_structure": "a calculated one from the Open Quantum Materials Database"}, "values": {"filled_shells": {"La 5d": {"electrons_per_atom": 2.1, "centre_eV": -2.7, "lower_mark_eV": -7.1, "upper_mark_eV": -0.5}, "La 4f": {"electrons_per_atom": 0.2, "centre_eV": -1.54, "lower_mark_eV": -4.8, "upper_mark_eV": -0.2}, "Ir 5d": {"electrons_per_atom": 8.1, "centre_eV": -3.16, "lower_mark_eV": -5.4, "upper_mark_eV": -1.3}, "Cu 3d": {"electrons_per_atom": 9.6, "centre_eV": -3.97, "lower_mark_eV": -4.8, "upper_mark_eV": -3.0}, "Ga 4s": {"electrons_per_atom": 1.1, "centre_eV": -6.79, "lower_mark_eV": -10.2, "upper_mark_eV": -2.4}, "Ga 4p": {"electrons_per_atom": 2.1, "centre_eV": -3.88, "lower_mark_eV": -8.6, "upper_mark_eV": -0.9}}, "states_at_the_fermi_level_per_eV_per_atom": 0.34, "mean_states_per_eV_per_atom_in_ranges_from_the_fermi_level": {"−1.5 to 0 eV": 0.37, "−0.3 to 0 eV": 0.31, "0 to 0.3 eV": 0.42, "0 to 1.5 eV": 0.31}, "shares_at_the_fermi_level_percent": {"Ga 4p": 41, "La 5d": 19, "Ir 5d": 14, "Ga 4s": 10, "La 4f": 5, "Cu 3d": 4, "the rest": 6}, "states_at_the_fermi_level_per_eV_per_atom_of_its_element": {"La 5d": 0.53, "La 4f": 0.13, "Ir 5d": 0.4, "Cu 3d": 0.11, "Ga 4s": 0.055, "Ga 4p": 0.23}}, "ground_state": {"method": "r²SCAN", "program": "our DFT code", "energy_above_hull_meV_per_atom": 57, "magnetic_order": "none"}, "notes_on_the_results": {"notes": ["Within 1.5 eV of the Fermi level the density of states, per eV and atom and averaged over about 0.1 eV, is highest (0.47) at −1.30 eV. Within 1.5 eV of the Fermi level it is lowest (0.22) at +1.35 eV."]}, "run_times": {"this_property": ["Our DFT code, r²SCAN single point with density of states (8 atoms, 10×10×10 k-mesh, 19×19×19 k-mesh for the density of states): 82 s on 16 vCPUs (AMD EPYC)."]}}